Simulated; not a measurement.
{"formula": "CuOs2F12", "space_group": "P-1", "property": "magnetic ground state among collinear orders", "method": {"name": "r²SCAN+U+rVV10 (U = 3 eV on Cu)", "program": "dft", "known_error": "It can choose the wrong order, or give one to a crystal that really has none, and on three antiferromagnets of divalent Cu in our tests, r²SCAN with a U made the strongest coupling 1.3 to 1.9 times the measured one. Its competing phases and elements may have used any of our builds. Put on one zero, their energies agreed within 0.13 meV per atom in nine of ten, but about one magnetic run in fifty ended in another state."}, "notes": ["The moments are spins alone, and a site's is that within a sphere whose radius is about 0.4 of its atom's shortest bond. That holds only a third to three quarters of a 4d or 5d ion's spin.", "A label such as F1 counts that element's sites, in the structure's order.", "The values with spin–orbit coupling rest on a further run, with no atom moved and the spins started along c. All the others leave it out.", "The magnetic orders were compared without spin–orbit coupling, which is strong on Os, and can change which is lowest."], "caution": "Some of these results are doubtful; see the notes after them.", "structure": {"cell": {"a": 4.912, "b": 5.323, "c": 8.427, "alpha": 104.04, "beta": 88.9, "gamma": 117.25}, "sites": [["Cu", "1a", 0, 0, 0], ["Os", "2i", 0.2342, 0.4918, 0.741], ["F", "2i", 0.1885, 0.7393, 0.2852], ["F", "2i", 0.2002, 0.7432, 0.9435], ["F", "2i", 0.2123, 0.7367, 0.627], ["F", "2i", 0.2707, 0.251, 0.8752], ["F", "2i", 0.2854, 0.2556, 0.5572], ["F", "2i", 0.3282, 0.2696, 0.2124]], "relaxed_in": "r²SCAN+U+rVV10 (U = 3 eV on Cu)", "starting_structure": "a guess, made by putting other elements into another crystal's structure, and relaxing or resizing it with learned potentials"}, "values": {"magnetic_order": "antiferromagnetic", "kind_of_order_is_decided_in_this_method": true, "net_moment_μB_per_formula_unit": 0.0, "site_moments_μB": {"Cu": [0.79, -0.79], "Os": [1.31, -1.31], "F1": [0.17, -0.17], "F2": [0.04, -0.04], "F3": [0.16, -0.16], "F5": [0.18, -0.18], "F6": [0.1, -0.1]}, "with_spin_orbit": {"sizes_of_spin_moments_μB": {"Cu": 0.78, "Os": 1.27, "F": {"from": 0.01, "to": 0.17}}}, "without_it_on_the_same_k_points": {"sizes_of_spin_moments_μB": {"Cu": 0.79, "Os": 1.31, "F": {"from": 0.01, "to": 0.18}}}, "list_of_orders": [{"order": "the ground state's order (spins opposed in all of the Cu–Os pairs at 3.60 Å, all at 3.71 Å, all of the Os–Os pairs at 4.74 Å and none at 4.93 Å)", "energy_meV_per_magnetic_atom": -21}, {"order": "Cu opposed to Os (spins opposed in all of the Cu–Os pairs at 3.60 Å, all at 3.71 Å, none of the Os–Os pairs at 4.74 Å and none at 4.93 Å)", "energy_meV_per_magnetic_atom": -20}, {"order": "spins opposed in all of the Cu–Os pairs at 3.60 Å, half at 3.71 Å, all of the Os–Os pairs at 4.74 Å and 2/3 at 4.93 Å", "energy_meV_per_magnetic_atom": -19.8}, {"order": "parallel spins", "energy_meV_per_magnetic_atom": 0}]}, "ground_state": {"method": "r²SCAN+U+rVV10", "program": "dft", "energy_above_hull_meV_per_atom": 0}, "notes_on_the_results": {"notes": ["By their coarse meshes of k-points, the list's energies can be several meV off.", "Spins are opposed in all of the Cu–Os pairs at 3.59 Å and in all at 3.65 Å. The spins form alternating (001) layers, 2.1 to 3.9 Å apart.", "This is the lowest state found from 18 collinear starts. The list's distances and energies, per Cu or Os atom, are from rougher runs with fewer k-points, on the structure relaxed from parallel spins. With the two compared states relaxed and with the full k-points, this state lies 24 meV per Cu or Os atom below parallel spins. The list leaves out further states, from −19.4 up.", "The electrons with a U may settle in several states, and this is the lowest that a search found in this cell.", "The crystal has moments on Os, which has no U, and in our tests on such compounds the gap in r²SCAN+U+rVV10 was typically a third of HSE06's."]}}